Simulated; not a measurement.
{"formula": "SnTe2", "space_group": "R-3m", "property": "Bader charges", "method": {"name": "r²SCAN+rVV10, with Bader's analysis of the density", "program": "our DFT code", "known_error": "In our tests on over 100 crystals, our DFT code's and VASP's mean charges of an element differed by 0.01 e in the median, and by about 0.3 e at most, in perchlorates, where our DFT code's match a calculation with all the electrons."}, "notes": ["A Bader charge is not an oxidation state: in a salt it's usually smaller, and in an alloy it also counts how the atoms share the space.", "Our own script averages the atoms' charges, and gives any maximum of the density on a bond between two like atoms of a non-metal or metalloid to those atoms.", "Electrons between the atoms, as in an electride, count as an atom's unless the density has a maximum there.", "The values leave out spin–orbit coupling."], "structure": {"cell": {"a": 4.181, "c": 37.547}, "sites": [["Sn", "6c", 0, 0, 0.0811], ["Te", "6c", 0, 0, 0.2061], ["Te", "6c", 0, 0, 0.3679]], "relaxed_in": "r²SCAN+rVV10", "starting_structure": "a calculated one from the Open Quantum Materials Database"}, "values": {"mean_charges_e": {"Sn": 0.82, "Te": -0.41}, "mean_basin_volumes_Å3": {"Sn": 21.4, "Te": 36.7}}, "ground_state": {"method": "r²SCAN+rVV10", "program": "our DFT code", "energy_above_hull_meV_per_atom": 49, "magnetic_order": "none"}, "notes_on_the_results": {"notes": ["The remaining notes are on the crystal's structure and ground state.", "Another structure of this formula, one built by analogy with a form of SnS₂, in space group P6_3mc, lies 6 meV per atom below the crystal."]}, "run_times": {"this_property": ["Our DFT code, r²SCAN+rVV10 single point with Bader charges (6 atoms, 578 k-points): 45 s on 4 vCPUs (Intel Xeon)."]}}